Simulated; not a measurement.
{"formula": "CaYCu3", "space_group": "Cmcm", "property": "relaxed structure and formation energy", "method": {"name": "r²SCAN", "program": "dft", "known_error": "On alloys and other crystals with few anions or none in our tests, it missed measured formation enthalpies by 0.05 eV per atom and volumes by 1.5% on average. Its competing phases and elements may have used any of our builds. Put on one zero, their energies agreed within 0.13 meV per atom in nine of ten, but about one magnetic run in fifty ended in another state."}, "notes": ["A learned potential took the relaxation's first steps, and DFT finished it. No distortion of lower symmetry was looked for, except any that an order of spins or orbitals brings, so the crystal may be unstable against one.", "The hull is built from a list of measured and predicted phases of these elements, in the same method. Most of those were relaxed by a learned potential and then loosely by DFT, which in a few left the potential's cell as it was.", "In our tests the cohesive energies of 22 transition metals missed by 0.4 eV per atom on average, and a compound carries its elements' errors in proportion.", "The states at the Fermi level are averaged over about 0.1 eV.", "A label such as Cu1 counts that element's sites, in the structure's order.", "The formation energy is relative to fcc Ca, hcp Y (ferromagnetic in r²SCAN, unlike the real metal; the moments lower that metal by about 40 meV per Y atom) and fcc Cu.", "Our list of phases has no other structure of this formula, so none was compared."], "structure": {"cell": {"a": 3.767, "b": 25.708, "c": 4.219}, "sites": [["Ca", "4c", 0, 0.2011, 0.25], ["Y", "4c", 0, 0.9316, 0.25], ["Cu", "4c", 0, 0.3384, 0.25], ["Cu", "4c", 0, 0.5222, 0.25], ["Cu", "4c", 0, 0.6144, 0.25]], "relaxed_in": "r²SCAN", "before_relaxation": {"source": "a calculated one from the Alexandria database", "space_group": "Cmcm", "cell": {"a": 3.785, "b": 25.549, "c": 4.288}, "sites": [["Ca", "4c", 0, 0.2024, 0.25], ["Y", "4c", 0, 0.9309, 0.25], ["Cu", "4c", 0, 0.3361, 0.25], ["Cu", "4c", 0, 0.522, 0.25], ["Cu", "4c", 0, 0.6154, 0.25]]}}, "values": {"formation_energy_eV_per_atom": -0.16, "energy_above_hull_meV_per_atom": 30, "cohesive_energy_eV_per_atom": 3.74, "band_gap_eV": 0.0, "states_at_fermi_level_per_eV_per_atom": 0.63, "unenhanced_sommerfeld_coefficient_mJ_per_K2_per_mol_of_atoms": 1.5, "density_g_per_cm3": 5.2, "volume_Å3_per_atom": 20.43, "magnetic_order": "none", "dimensions_of_bonding": 3, "is_polar": false, "nearest_neighbours_Å": {"Cu–Cu": 2.37, "Ca–Cu": 2.92, "Y–Cu": 2.99}, "neighbours": {"Ca": "7 Cu (2 at 2.92, 4 at 3.00 and 1 at 3.53 Å) and 6 Ca (2 at 3.77 and 4 at 3.78 Å)", "Y": "12 Cu (2 at 2.99, 2 at 3.05 and 8 at 3.07 Å)", "Cu1": "2 Cu at 2.43 Å (120° apart), 5 Ca (4 at 3.00 and 1 at 3.53 Å) and 2 Y at 3.05 Å", "Cu2": "3 Cu (1 at 2.37 and 2 at 2.40 Å) and 6 Y (2 at 2.99 and 4 at 3.07 Å)", "Cu3": "3 Cu (1 at 2.37 and 2 at 2.43 Å), 2 Ca at 2.92 Å and 4 Y at 3.07 Å"}, "shortest_distances_of_other_pairs_Å": {"Y–Y": 3.77}, "lowest_mixture_of_other_formulas": [{"formula": "YCu2", "space_group": "Imma", "share_of_atoms": 0.6, "formation_energy_eV_per_atom": -0.244, "structure_is_from": "the Materials Project"}, {"formula": "CaCu", "space_group": "P2_1/m", "share_of_atoms": 0.4, "formation_energy_eV_per_atom": -0.108, "structure_is_from": "the Materials Project"}], "energy_above_that_mixture_meV_per_atom": 30}, "notes_on_the_results": {"notes": ["The relaxed crystal is itself among the listed phases, one from Alexandria.", "No lower state came from starting with parallel or opposed spins."]}, "run_times": {"relaxation_and_ground_state": ["The learned potential PET-MAD, first guess at the structure, which DFT may not use (10 atoms): 11 s on 4 vCPUs (AMD EPYC).", "r²SCAN single point, 7 runs (10 atoms): from 13 s (200 k-points, light settings) to 46 s (200 k-points, spin-polarised, light settings) on 4 vCPUs (AMD EPYC), summing to 3.0 min.", "r²SCAN single point, 5 runs: from 10 s (10 atoms, 540 k-points) to 36 s (20 atoms, 120 k-points, spin-polarised, light settings) on 16 vCPUs (AMD EPYC), summing to 2.0 min.", "r²SCAN relaxation, 2 runs (10 atoms): 15 s (540 k-points, 5 steps) and 18 s (200 k-points, 6 steps) on 16 vCPUs (AMD EPYC).", "r²SCAN single point with band energies (10 atoms, 384 k-points, bands at 254 k-points): 17 s on 16 vCPUs (AMD EPYC).", "Together these used 58 vCPU-minutes."]}}